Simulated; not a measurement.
{"formula": "Tc3Te4Cl", "space_group": "P-1", "property": "electric field gradients and quadrupole couplings", "method": {"name": "r²SCAN+rVV10", "program": "dft", "known_error": "In our tests on 74 crystals, 83 quadrupole couplings of various elements lay typically 10% from the measured ones, and within 25% four times in five, though small ones can be far off."}, "notes": ["The gradients are for atoms at rest. Vzz is the tensor's principal value of largest size. A coupling is the size of eQVzz/h, for the isotope's tabulated quadrupole moment Q (Stone, IAEA, INDC(NDS)-0833, 2021). A site's number counts its element's sites in the structure's order.", "Spin–orbit coupling is left out, which can move the gradients at and beside Te. In our tests it moved some heavy elements' by next to nothing, and Bi's in Bi₂Se₃ by over half.", "The remaining notes are on the crystal's structure and ground state.", "The ground state's two gaps alone don't show whether spin–orbit coupling has inverted the bands.", "With spin–orbit coupling a gap in r²SCAN+rVV10 is usually too narrow, unless the bands are inverted, so it needn't be nearer the real one than the gap without."], "caution": "Some of these results are doubtful; see the notes after them.", "values": {"sites": {"Tc1": {"Vzz_1e21_V_per_m2": -5.28, "asymmetry": 0.54, "isotope": "99Tc", "quadrupole_coupling_size_MHz": 16.5, "highest_NQR_line_MHz": 2.68}, "Tc2": {"Vzz_1e21_V_per_m2": -1.97, "asymmetry": 0.25, "isotope": "99Tc", "quadrupole_coupling_size_MHz": 6.16, "highest_NQR_line_MHz": 1.02}, "Tc3": {"Vzz_1e21_V_per_m2": 3.07, "asymmetry": 0.6, "isotope": "99Tc", "quadrupole_coupling_size_MHz": 9.58, "highest_NQR_line_MHz": 1.55}, "Te1": {"Vzz_1e21_V_per_m2": -6.61, "asymmetry": 0.82}, "Te2": {"Vzz_1e21_V_per_m2": 5.39, "asymmetry": 0.93}, "Te3": {"Vzz_1e21_V_per_m2": -9.58, "asymmetry": 0.71}, "Te4": {"Vzz_1e21_V_per_m2": -12.1, "asymmetry": 0.64}, "Cl": {"Vzz_1e21_V_per_m2": 17.7, "asymmetry": 0.03, "Vzz_axis": "towards a neighbouring Tc", "isotope": "35Cl", "quadrupole_coupling_size_MHz": 35.1, "highest_NQR_line_MHz": 17.5}}}, "structure": {"cell": {"a": 6.998, "b": 7.023, "c": 9.086, "alpha": 75.72, "beta": 67.48, "gamma": 85.81}, "sites": [["Tc", "2i", 0.1095, 0.2568, 0.4635], ["Tc", "2i", 0.1675, 0.6307, 0.2815], ["Tc", "2i", 0.2084, 0.5359, 0.5728], ["Te", "2i", 0.0745, 0.3443, 0.1708], ["Te", "2i", 0.1561, 0.1643, 0.7513], ["Te", "2i", 0.2855, 0.9061, 0.3908], ["Te", "2i", 0.4933, 0.4175, 0.3057], ["Cl", "2i", 0.3732, 0.7966, 0.0052]], "relaxed_in": "r²SCAN+rVV10", "starting_structure": "a guess, made by putting other elements into another crystal's structure, and relaxing or resizing it with learned potentials"}, "ground_state": {"method": "r²SCAN+rVV10", "program": "dft", "energy_above_hull_meV_per_atom": 0, "magnetic_order": "none"}, "notes_on_the_results": {"notes": ["By Löwdin's projections, Cl's p orbital along the axis of Vzz holds 1.63 electrons, and the two across it 1.92 each on average. These counts move charge from anions to cations, so they compare only between sites with like neighbours, and to about 0.03 electron. In our tests such counts followed large changes of a gradient, but not always those of about 10%.", "Where the asymmetry is near 1, Vzz's sign and axis say little.", "The remaining notes are on the crystal's structure and ground state.", "In r²SCAN+rVV10, a gap as narrow as this crystal's is often half the real one, or less."]}, "run_times": {"this_property": ["r²SCAN+rVV10 single point with electric field gradients (16 atoms, 112 k-points): 33 s on 16 vCPUs (Intel Xeon).", "r²SCAN+rVV10 single point (16 atoms, 112 k-points): 42 s on 16 vCPUs (Intel Xeon).", "Together these used 20 vCPU-minutes."]}}